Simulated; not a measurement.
{"formula": "NbCo", "space_group": "Cmcm", "property": "optical response and colour of a metal", "method": {"name": "r²SCAN", "program": "dft", "known_error": "In our tests on 21 metals, its reflectance near 633 nm missed the measured one by 4 percentage points in the median, but by 19 to 28 in copper, TiN and AuAl₂, and in an earlier test by 38 in VN."}, "notes": ["The spectrum is that of independent particles, without local fields or spin–orbit coupling. The free electrons' damping isn't calculated, but taken as 0.1 eV. The transitions between bands are smeared by 0.1 eV, and their lifetimes, which would smooth peaks and dips, are left out.", "A reflectance is a flat surface's at normal incidence, and the colour is that of its mirror reflection in daylight. They and ε are means over polarisations. The film is free-standing and has that mean ε, and the sunlight is AM1.5G. The sphere is far smaller than the wavelength, and a value for a range is a mean over photon energy. The dip is the lowest clear local minimum from 390 to 750 nm, and its place is only rough.", "These are the figures of the magnetic order that is given, and can change much with that order. The plasma energy and colour can be far off if the moments are false.", "The lowest plasmon is taken as the first energy at which ε₁ rises through zero with an ε₂ under 2, or under 5 if that zero is sharp. The strongest peak of energy loss can lie far higher. Over 8 eV ε₁ often grazes zero, so the plasmon can be many eV wide, and another zero could have counted. Its energy hasn't been tested against measurement.", "The remaining notes are on the crystal's structure and ground state.", "r²SCAN puts the magnetic metals Cr, Fe and Co too low in energy beside many of their compounds, so one that has been made can seem unstable, most of all where that element is among its competing phases.", "r²SCAN can give a metal moments that are too large, or that the real one lacks, and can choose the wrong order."], "values": {"unscreened_plasma_energy_of_free_electrons_eV": 2.38, "least_unscreened_plasma_energy_over_polarisations_eV": 2.07, "polarisation_of_plasmon_and_onset": "along a", "lowest_plasmon_eV": 17.82, "interband_onset_eV": null, "reflectance_percent": {"450 nm": 58, "550 nm": 58, "633 nm": 57, "650 nm": 56}, "permittivity_at_633_nm": {"ε1": 11, "ε2": 31}, "dip_in_reflectance": {"wavelength_nm": 510, "reflectance_percent": 56}, "interband_ε2": {"0.5 eV": 69, "0.75 eV": 47, "1 eV": 57, "1.25 eV": 44, "1.5 eV": 36, "2 eV": 32, "3 eV": 26, "5 eV": 11}, "colour_CIELAB": {"L*": 81, "a*": 1, "b*": 0, "C*": 1}, "sunlight_absorbed_by_an_opaque_piece_percent": 40, "daylight_through_a_10_nm_film_percent": 14, "width_of_hyperbolic_range_eV": 0.0, "absorption_of_a_small_sphere_in_water_um2_per_um3": {"400 to 700 nm": 8.5, "700 to 1350 nm": 3.2}, "mean_interband_ε2_from_800_to_2500_nm": 49}, "structure": {"cell": {"a": 2.975, "b": 9.523, "c": 4.054}, "sites": [["Nb", "4c", 0, 0.1424, 0.25], ["Co", "4c", 0, 0.4124, 0.25]], "relaxed_in": "r²SCAN", "starting_structure": "a calculated one from the Alexandria database"}, "ground_state": {"method": "r²SCAN", "program": "dft", "energy_above_hull_meV_per_atom": 69, "magnetic_order": "antiferromagnetic"}, "notes_on_the_results": {"notes": ["The free electrons' plasma energy is 2.38 eV (2.6 along a, 2.5 along b and 2.1 along c). The plasmon is given for light polarised along a, where the crystal conducts best. That polarisation's ε₁ first rises through zero at 0.21 eV, but with an ε₂ of 145 that is too damped to count as a plasmon. The lowest zero that is sharp, or has little loss, is the plasmon at 17.82 eV.", "For light polarised along a, the ε₂ of the transitions between bands is already over 1 at 0.3 eV, the lowest energy that is looked at, so no onset is given. A clear window, in which it stays under 1 just above the plasmon, is looked for only where the plasmon lies under 5 eV.", "At 633 nm, depending on the polarisation, it reflects 56% along a, 59% along b and 55% along c, a contrast of 4 points.", "The absorption of a small sphere of it in water has no strong, clear peak between 0.5 and 5 eV, but rises to 37 μm² per μm³ by 5 eV. The sphere's plasmon needs ε₁ near −3.5 and a small ε₂.", "From 2.79 eV to 3.46 eV, ε₁ is negative for one polarisation and positive for another, and that is the widest of several such stretches. But to count as hyperbolic it has to be larger in size than ε₂ in both, and no such range is 0.05 eV wide. Within that stretch it comes nearest at 3.08 eV, where ε is 2.0 + 24i along a, 0.58 + 23i along b and −3.7 + 30i along c.", "The remaining notes are on the crystal's structure and ground state.", "The crystal lies 69 meV per atom above another structure of this formula, one built by analogy with a form of NbRh, in space group Pm-3m."]}, "run_times": {"this_property": ["r²SCAN single point with independent-particle optics (4 atoms, 3,600 k-points, 1,800-point k-mesh for the optics, 70 bands, k·p interpolation between the k-points, spin-polarised): 1.9 min on 16 vCPUs (Intel Xeon)."]}}